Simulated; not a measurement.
{"material": "anatase TiO₂ with 1 Bi for Ti and 1 Ta for Ti in 16 formula units, in the lowest arrangement found, stress-free", "wanted": "its permittivity, soft modes and gap, as a capacitor's dielectric", "series": ["anatase TiO₂ with 1 M for Ti and 1 Ta for Ti in 16 formula units, in the lowest arrangement found, stress-free: M changes", "anatase TiO₂ with n times 1 Bi for Ti and 1 Ta for Ti, in the lowest arrangement found, stress-free: the share changes", "anatase TiO₂ with 1 Bi for Ti in 16 formula units, made neutral, in the lowest arrangement found, stress-free: what makes it neutral changes", "anatase TiO₂ with 1 Bi for Ti and 1 M for Ti in 16 formula units, in the lowest arrangement found, stress-free: M changes"], "method": "Plane-wave PAW DFT in VASP 6.6.1 (a patched build, r10), at 0 K and without spin, in a neutral periodic cell, Ti₁₄BiTaO₃₂. It has a cutoff of 600 eV, mostly the GW potentials, a correction for Pulay stress, and 4 k-points, moved a quarter of a step off Γ. The learned potential PET-MAD relaxed all 5 distinct arrangements of the added and missing atoms. It then searched for distortions from 184 shaken starts, and PBEsol relaxed its lowest 6 minima and went on from the lowest. The arrangements had two searches, of which the second and longer favoured symmetric ones, and replaced the first only if PBEsol put it 3 meV per formula unit lower. Each functional relaxed the atoms and the lattice itself, and went on downhill wherever a vibration at Γ was unstable, alone or with a strain, whose stiffness was taken from the learned potential. So only distortions with this cell's period were tried. Force constants are by central differences: along all 141 directions in PBEsol, and along the soft and polar ones (23 in r²SCAN+rVV10 and 31 in the LDA) in the others, with PBEsol's between the rest. Optical permittivities and Born charges are by perturbation theory, which VASP doesn't have for meta-GGAs. So each permittivity that is labelled r²SCAN+rVV10 has that functional's structure and forces, but PBEsol's optical part and Born charges on that structure. For fields of 1 MV/cm, the atoms are relaxed at fixed strain under the field's forces on their zero-field Born charges, with the symmetry that the field leaves. Gaps are on a finer mesh through Γ. A hybrid's is for the r²SCAN+rVV10 structure, as PBEsol's gap there plus the hybrid's change from it on a coarse mesh. The dielectric-dependent hybrid is PBE0 with its share of exact exchange set to 1 over PBEsol's mean optical permittivity there.", "definitions": "Permittivities are relative and at fixed strain, for one domain with classical ions at 0 K, and have no part from moving walls, hopping defects or carriers. a, b and c are the conventional axes of the ideal anatase structure, as this cell deforms them. Where it shears them, values along a, b and c are along the three perpendicular directions that lie nearest to them. A mean is a third of the trace. A numerical range is for every force constant being 0.1 eV/Å² stiffer or softer, and a permittivity is given as over a value where a direction that carries a dipole is too flat to resolve. The permittivity between two fields is the change in electric displacement over the change in field, each applied to the relaxed cell. An axis's soft mode is the lowest transverse vibration that gives at least a tenth of the ions' permittivity along it, or else the one that gives most. Where several give about a tenth, a slight change in the forces can change which that is. A negative frequency is an imaginary one. A polar distortion is one that allows a polarisation which the ions on their ideal sites wouldn't, and may be only a dopant's off-centring. Shifts are from the nearest ideal sites, less the anions' mean shift. Their polarisation has no part from the electrons, and includes that of the atoms that move around a dopant or vacancy, which isn't ferroelectricity. Space groups hold within 0.012 Å, and coordinations are Hoppe's effective ones. A cell's framework is the bonds of the cations on Ti's sites, up to 1.3 times each one's mean length. The cell counts as its phase while it keeps most of the ideal framework's bonds, gains few others, and keeps roughly its shape, so it may be tilted, distorted, or rebuilt around a dopant.", "known_errors": ["Against measurements, where the first method is judged by marks that were set beforehand. In these checks alone, a cell with any polar distortion counts as having a 1/ε of 0, since none of the measured crystals is ferroelectric.", "1/ε of rutile, anatase, SnO₂ and GeO₂ at room temperature, in r²SCAN+rVV10, PBEsol and the LDA: 7 values are off by a mean 27%, 31% and 21%, or with signs −23%, −31% and −19% (mark 20%). That misses.", "1/ε of rutile, titanates and BaZrO₃ under 50 K, in r²SCAN+rVV10, PBEsol and the LDA: 6 values are off by a mean 32%, 49% and 31%, or with signs −27%, −49% and −2.7% (mark 20%). That misses.", "1/ε between undoped oxides or their axes, in r²SCAN+rVV10, PBEsol and the LDA: 20 changes are off by 23%, 24% and 26% of their mean size (mark 50%); the sign is right in 20, 20 and 20 of 20 (mark 80%). That passes. Scored again afterwards, with each polar cell's own permittivity: 20 changes are off by 24%, 26% and 26% of their mean size; the sign is right in 20, 19 and 20 of 20.", "1/ε with doping or alloying, in rutile, perovskites and MgO, where Al in rutile has only a sign, in r²SCAN+rVV10, PBEsol and the LDA: 7 changes are off by 132%, 122% and 136% of their mean size (mark 50%); the sign is right in 8, 5 and 7 of 10 (mark 80%). That misses. Scored again afterwards, with each polar cell's own permittivity: 7 changes are off by 62%, 72% and 63% of their mean size; the sign is right in 8, 6 and 7 of 10.", "SrTiO₃'s permittivity between ±1 MV/cm at room temperature, from a fit that is probably extrapolated, and which of two directions in rutile a field lowers more, in r²SCAN+rVV10, PBEsol and the LDA: 1 value is off by 39%, 54% and 17%, or with signs 39%, 54% and 17% (mark 30%); the sign is right in 1, 1 and 1 of 1 (mark 100%). That misses.", "Undoped oxides' soft modes at room temperature, in r²SCAN+rVV10, PBEsol and the LDA: 11 values are off by a mean 17%, 27% and 15%, or with signs −14%, −27% and −9% (mark 15%). That misses.", "Undoped oxides' lattice constants at room temperature, in r²SCAN+rVV10, PBEsol and the LDA: 12 values are off by a mean 0.2%, 0.3% and 1.2%, or with signs −0.2%, −0.3% and −1.2% (mark 0.5%). That passes.", "Undoped oxides' optical permittivity, which for the first method is PBEsol's on its structure, in r²SCAN+rVV10, PBEsol and the LDA: 7 values are off by a mean 15%, 16% and 15%, or with signs 15%, 16% and 15% (mark 10%). That misses.", "Undoped oxides' gaps, mostly optical ones, in HSE06, the dielectric-dependent hybrid, r²SCAN+rVV10, PBEsol and the LDA: 18 values are off by a mean 8%, 6%, 29%, 42% and 40%, or with signs −2.6%, 3.0%, −29%, −42% and −40% (mark 10%); 11 changes are off by 38%, 20%, 38%, 48% and 43% of their mean size (mark 50%); the sign is right in 10, 11, 10, 9 and 10 of 11 (mark 80%). That passes.", "A ferroelectric cell's permittivity is that of one frozen domain. So a dopant or strain that makes it more polar can lower it here, and yet raise it at room temperature, by bringing the Curie point nearer. No such permittivity has a check against measurements.", "A finer k-mesh moved a soft mode's force constant by up to 0.1 eV/Å² in rutile, anatase and SrTiO₃, which is about 3% of a permittivity of 100, and 30% of one of 1,000. Equivalent axes can differ by as much. Four cases were repeated whole on finer meshes, which moved their gaps by under 1%.", "In the first 63 repeats in Quantum ESPRESSO, with other potentials, PBEsol's 1/ε differed by a median 3%. Soft crystals differed more: KTaO₃'s permittivity was about 330 here and 2,500 there, and BaO's 109 and 75.", "A doped cell is one arrangement, and not an average over them. So the arrangement, and the cell's shape, can decide the sign of a change, and of a trend with the share.", "The learned potential slightly favours polar forms. Of the first 135 cells that were searched again from another seed, two ended lower, by 1 and 4 meV per formula unit. "], "doubts": ["Some of these results are doubtful; see the notes after them."], "static_permittivity_along_a_b_c": {"r²SCAN+rVV10": [44.4, 57.4, 26.3], "PBEsol": [47.5, 60.9, 27.5], "LDA": [40.9, 80.8, 25.5]}, "mean_static_permittivity": {"r²SCAN+rVV10": 42.7, "PBEsol": 45.3, "LDA": 49.0}, "principal_static_permittivities": {"r²SCAN+rVV10": [25.3, 44.7, 58.0], "PBEsol": [26.6, 47.8, 61.6], "LDA": [24.7, 41.2, 81.2]}, "optical_permittivity_along_a_b_c": {"PBEsol on the r²SCAN+rVV10 structure": [6.6, 6.71, 6.08], "PBEsol": [6.58, 6.68, 6.07], "LDA": [6.68, 6.82, 6.13]}, "along b (the most polarisable axis in PBEsol)": {"static_permittivity's_numerical_range": {"r²SCAN+rVV10": [56.2, 58.7], "PBEsol": [59.6, 62.4], "LDA": [74.6, 91.8]}, "permittivity_between_fields_of_±1_MV_per_cm": {"r²SCAN+rVV10": 82.1, "PBEsol": 63.1, "LDA": 70.5}, "polarisation_gained_in_each_field_uC_per_cm2": {"r²SCAN+rVV10": [9.51, 4.85], "PBEsol": [5.81, 5.19], "LDA": [7.27, 5.04]}, "energy_stored_in_each_field_J_per_cm3": {"r²SCAN+rVV10": [3.04, 2.4], "PBEsol": [3.07, 2.57], "LDA": [2.53, 2.36]}}, "soft_mode_along_a_b_c_per_cm": {"r²SCAN+rVV10": [252, 230, 300], "PBEsol": [246, 222, 289], "LDA": [251, 41, 306]}, "its_share_of_the_ions'_permittivity": {"r²SCAN+rVV10": [0.14, 0.17, 0.2], "PBEsol": [0.14, 0.19, 0.18], "LDA": [0.14, 0.17, 0.24]}, "the_cell's_lowest_and_highest_optical_vibration_per_cm": {"PBEsol": [52, 893]}, "gap_eV": {"r²SCAN+rVV10": 1.46, "PBEsol": 1.23, "LDA": 1.1, "HSE06": 2.33, "dielectric-dependent hybrid": 2.35}, "dielectric-dependent_hybrid's_share_of_exact_exchange": 0.155, "space_group": {"r²SCAN+rVV10": "P1, with a polar distortion", "PBEsol": "P1, with a polar distortion", "LDA": "P1, with a polar distortion"}, "a_b_c_A": {"r²SCAN+rVV10": [3.783, 3.812, 9.893], "PBEsol": [3.779, 3.809, 9.915], "LDA": [3.75, 3.772, 9.841]}, "angles_deg": {"r²SCAN+rVV10": [90.2, 89.7, 90.0], "PBEsol": [90.2, 89.8, 90.0], "LDA": [90.1, 89.8, 90.0]}, "volume_per_formula_unit_A3": {"r²SCAN+rVV10": 35.67, "PBEsol": 35.69, "LDA": 34.81}, "mean_polar_shift_of_Ti_along_a_b_c_A": {"r²SCAN+rVV10": [-0.007, -0.008, -0.028], "PBEsol": [-0.006, -0.009, -0.028], "LDA": [-0.003, -0.004, -0.029]}, "polarisation_of_the_ions'_shifts_by_formal_charges_uC_per_cm2": {"r²SCAN+rVV10": 4.4, "PBEsol": 4.4, "LDA": 4.5}, "what_explains_them_in_r²SCAN+rVV10": {"by_element": {"Ti": {"mean_bond_A": 1.942, "shortest_bond_A": 1.72, "coordination": 5.7, "largest_shift_A": 0.27, "mean_PBEsol_born_charge_along_a_b_c_e": [6.31, 6.36, 5.47]}, "Bi": {"mean_bond_A": 2.249, "shortest_bond_A": 2.183, "coordination": 5.8, "largest_shift_A": 0.09, "mean_PBEsol_born_charge_along_a_b_c_e": [4.87, 5.01, 4.95]}, "Ta": {"mean_bond_A": 1.979, "shortest_bond_A": 1.946, "coordination": 5.9, "largest_shift_A": 0.02, "mean_PBEsol_born_charge_along_a_b_c_e": [7.28, 6.82, 6.93]}, "O": {"largest_shift_A": 0.67, "mean_PBEsol_born_charge_along_a_b_c_e": [-3.14, -3.15, -2.76]}}, "framework's_bonds": {"ideal": 96, "lost": 1, "new": 0}, "valence_edge": {"over_the_mean_potential_at_the_oxygen_cores_eV": 123.49, "elements'_shares": {"O": 0.65, "Bi": 0.24, "Ti": 0.1}}, "conduction_edge": {"over_the_mean_potential_at_the_oxygen_cores_eV": 124.95, "elements'_shares": {"Ti": 0.96}}}, "changes": {"from": "anatase TiO₂, stress-free", "1000 over the mean static permittivity": {"r²SCAN+rVV10": 2.4, "PBEsol": 2.8, "LDA": -2.0, "methods_agree_on_the_sign": "no"}, "the permittivity between fields of ±1 MV/cm along the most polarisable axis": {"r²SCAN+rVV10": 24.8, "PBEsol": 0.5, "LDA": 17.4, "methods_agree_on_the_sign": "too close to tell"}, "the gap, in eV": {"r²SCAN+rVV10": -1.09, "PBEsol": -0.91, "LDA": -1.01, "HSE06": -1.36, "dielectric-dependent hybrid": -1.15, "methods_agree_on_the_sign": "yes"}}, "r²SCAN+rVV10_structure": {"cell_A": [[7.566, 0.002, 0.019], [0.002, 7.625, -0.012], [0.023, -0.015, 9.893]], "fractional_positions": {"Ti": "0.0031 0.9885 0.9885; 0.2408 0.2505 0.5200; 0.2553 0.0006 0.7488; 0.0027 0.4884 0.9883; 0.2482 0.7505 0.5024; 0.0052 0.7502 0.2337; 0.2549 0.5054 0.7487; 0.4994 0.9973 0.9937; 0.7253 0.2504 0.5203; 0.5011 0.2505 0.2333; 0.7555 0.0032 0.7550; 0.4991 0.5017 0.9933; 0.4959 0.7503 0.2390; 0.7555 0.5024 0.7550", "Bi": "0.0001 0.2503 0.2593", "Ta": "0.7487 0.7502 0.4985", "O": "0.9794 0.9815 0.1844; 0.2414 0.2507 0.7176; 0.0012 0.2500 0.4857; 0.2552 0.0016 0.9511; 0.2470 0.9952 0.5494; 0.0035 0.2498 0.0139; 0.2911 0.2503 0.3244; 0.0033 0.9851 0.7885; 0.9808 0.5185 0.1822; 0.2610 0.7511 0.7041; 0.0005 0.7496 0.4487; 0.2554 0.4991 0.9507; 0.2470 0.5059 0.5493; 0.0189 0.7501 0.0273; 0.2497 0.7508 0.2902; 0.0032 0.5144 0.7881; 0.4995 0.9980 0.1951; 0.7624 0.2507 0.7201; 0.4981 0.2501 0.5269; 0.7501 0.9932 0.9503; 0.7518 0.9970 0.5493; 0.5052 0.2500 0.0385; 0.7119 0.2507 0.3210; 0.5027 0.0020 0.7919; 0.4989 0.5028 0.1951; 0.7456 0.7510 0.7049; 0.4961 0.7502 0.4503; 0.7498 0.5064 0.9500; 0.7516 0.5038 0.5491; 0.4987 0.7500 0.0390; 0.7458 0.7498 0.2935; 0.5025 0.5001 0.7915"}}, "notes_on_the_results": {"doubts": ["In r²SCAN+rVV10 a field of 1 MV/cm seems to switch the cell to another polarisation or form, which may even lie slightly lower, so the permittivity between the fields includes that jump, and may not be reversible.", "In r²SCAN+rVV10, PBEsol and the LDA the cell is polar, so its permittivity may be a frozen ferroelectric's, and far from that at room temperature."]}, "run_times": ["a search with the learned potential PET-MAD (48 atoms): 203 s on 16 vCPUs (Intel Xeon).", "a search with the learned potential PET-MAD (48 atoms): 344 s on 32 vCPUs (Intel Xeon).", "PBEsol relaxation in VASP, 9 runs (48 atoms): 565 to 1,248 s each on 32 vCPUs (AMD EPYC).", "PBEsol forces on displaced atoms in VASP, 11 runs (48 atoms): 2,146 to 3,561 s each on 32 vCPUs (AMD EPYC, Intel Xeon).", "r²SCAN+rVV10 relaxation in VASP, 2 runs (48 atoms): 803 to 1,436 s each on 32 vCPUs (Intel Xeon).", "PBEsol permittivity and Born charges by perturbation theory in VASP, 2 runs (48 atoms): 1,744 to 4,332 s each on 32 vCPUs (AMD EPYC).", "r²SCAN+rVV10 forces on displaced atoms in VASP, 7 runs (48 atoms): 945 to 2,623 s each on 32 vCPUs (AMD EPYC).", "r²SCAN+rVV10 relaxation under constant forces in VASP, 5 runs (48 atoms): 1,636 to 2,417 s each on 32 vCPUs (AMD EPYC, Intel Xeon).", "r²SCAN+rVV10 levels on a fine mesh in VASP (48 atoms): 1,580 s on 32 vCPUs (AMD EPYC).", "PBEsol relaxation under constant forces in VASP, 2 runs (48 atoms): 483 to 643 s each on 32 vCPUs (AMD EPYC, Intel Xeon).", "PBEsol levels on a fine mesh in VASP, 2 runs (48 atoms): 867 to 1,352 s each on 32 vCPUs (AMD EPYC, Intel Xeon).", "LDA relaxation in VASP (48 atoms): 765 s on 32 vCPUs (AMD EPYC).", "LDA forces on displaced atoms in VASP, 5 runs (48 atoms): 202 to 2,958 s each on 32 vCPUs (AMD EPYC, Intel Xeon).", "LDA permittivity and Born charges by perturbation theory in VASP (48 atoms): 2,977 s on 32 vCPUs (AMD EPYC).", "LDA relaxation under constant forces in VASP, 2 runs (48 atoms): 752 to 858 s each on 32 vCPUs (AMD EPYC).", "LDA levels on a fine mesh in VASP (48 atoms): 1,195 s on 32 vCPUs (Intel Xeon).", "HSE06 single point in VASP (48 atoms): 3,453 s on 32 vCPUs (Intel Xeon).", "dielectric-dependent hybrid single point in VASP (48 atoms): 2,035 s on 32 vCPUs (AMD EPYC)."]}